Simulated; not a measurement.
{"formula": "PbSnI4", "space_group": "C2/m", "property": "refractive index and optical absorption", "method": {"name": "r²SCAN with spin–orbit coupling, by independent particles, with the shift that would give HSE06's gap without the coupling, and without excitons, local fields or phonons", "program": "dft", "known_error": "In our tests it missed 15 measured gaps of compounds of Tl, Pb or Bi by 0.4 eV on average, mostly too low, and eight refractive indices were 4% too high."}, "notes": ["Each transition is smeared by 0.1 eV, which limits how well an onset is placed.", "Local fields would lower the index and the absorption most for light polarised perpendicular to its layers. In our tests on four layered semiconductors, that index less the one within the layers was 0.2 to 0.6 too high, so a large birefringence may be half the real one, and a small one many times too small or of the wrong sign.", "In our tests on five halides of Tl or Pb, HSE06's gap with the coupling was 0.4 to 1.0 eV narrower than the measured one.", "The remaining notes are on the crystal's structure and ground state.", "Without spin–orbit coupling, the gap in r²SCAN+rVV10 of a halide of Tl or Pb is typically about 10% too narrow.", "With spin–orbit coupling a gap in r²SCAN+rVV10 is usually too narrow, so it needn't be nearer the real one than the gap without."], "caution": "Some of these results are doubtful; see the notes after them.", "values": {"refractive_index_at_long_wavelengths": 2.62, "electronic_permittivity": 6.87, "refractive_index_at_589_nm": 3.04, "refractive_index_at_589_nm_by_polarisation": {"perpendicular to the bc plane": 2.87, "along b": 3.1, "along c": 3.14}, "birefringence_at_long_wavelengths": 0.094, "birefringence_at_589_nm": 0.271, "abbe_number": null, "onset_of_direct_absorption_at_1_per_μm_eV": 2.1, "onset_above_band_gap_eV": 0.1, "onset_of_direct_absorption_at_10_per_μm_eV": 2.65, "direct_absorption_at_589_nm_per_μm": 1.1, "efficiency_of_an_ideal_solar_cell_0.5_μm_thick_by_direct_absorption_percent": 19.6}, "structure": {"cell": {"a": 16.118, "b": 4.516, "c": 7.825, "beta": 119.05}, "sites": [["Pb", "2a", 0, 0, 0], ["Sn", "2d", 0, 0.5, 0.5], ["I", "4i", 0.1324, 0, 0.4701], ["I", "4i", 0.3667, 0, 0.0378]], "relaxed_in": "r²SCAN+rVV10", "starting_structure": "a calculated one from the Alexandria database"}, "ground_state": {"method": "r²SCAN+rVV10", "program": "dft", "energy_above_hull_meV_per_atom": 0, "magnetic_order": "none"}, "notes_on_the_results": {"notes": ["Every transition is moved up by 0.32 eV, which without the coupling would make the least direct gap 2.55 eV, as in HSE06. The coupling narrows r²SCAN's least direct gap by 0.55 eV, to 1.68 eV, which the shift makes 2.00 eV. It narrows r²SCAN's band gap by 0.55 eV, and the same change turns the 2.55 eV in HSE06 into 2.00 eV.", "Some polarisation reaches 1 per μm at 2.06 eV, and at 2.37 eV all of them do, a spread of 0.31 eV. The first polarisation lies at 5° from c and the last nearly perpendicular to the bc plane, 89° apart.", "Up to 9 eV, the mean ε₂, smoothed by 0.1 eV, has a peak of 12 at 3.9 eV.", "Light of 589 nm lies above the direct gap, so the index there is the real part of a complex one, which we haven't tested and which can change fast with the wavelength. The mean index rises by 0.3880 from 656 to 486 nm, for an Abbe number of 5.3, which doesn't count, since the crystal absorbs at or near those wavelengths.", "Sunlight (AM1.5G) offers 14.6 mA/cm² above the band gap of 2.00 eV, of which a film 500 nm thick on a mirror, with no reflection at its front, absorbs 12.6. With only the radiative loss of a perfect absorber with that gap, a film's efficiency would be 19.6%.", "Without the coupling, by the same functional and shift, absorption would reach 1 per μm at 2.83 eV, which is 0.28 eV above its band gap of 2.55 eV; the spread between polarisations would be 0.29 eV; the index at 589 nm would be 2.79; a film's efficiency would be 7.8%."]}, "run_times": {"this_property": ["r²SCAN single point, 2 runs (6 atoms): 8 s (45 k-points) and 17 s (160 k-points) on 4 vCPUs (Intel Xeon).", "r²SCAN single point with band energies, 2 runs (6 atoms, 45 k-points): 14 s (bands at 49 k-points) and 37 s (bands at 104 k-points) on 4 vCPUs (Intel Xeon).", "HSE06 single point with band energies (6 atoms, 45 k-points, bands at 5 k-points): 14 s on 16 vCPUs (AMD EPYC).", "r²SCAN+SOC single point with band energies (6 atoms, 45 k-points, with a search for the band edges over many further k-points): 6 s on 16 vCPUs (AMD EPYC).", "r²SCAN+SOC single point with independent-particle optics (6 atoms, 72 k-points, 1,944-point k-mesh for the optics, 180 bands): 4.7 min on 16 vCPUs (AMD EPYC).", "r²SCAN single point with independent-particle optics (6 atoms, 72 k-points, 1,944-point k-mesh for the optics, 90 bands): 32 s on 16 vCPUs (AMD EPYC).", "r²SCAN single point with independent-particle optics (6 atoms, 72 k-points, 36-point k-mesh for the optics, 90 bands, k·p interpolation between the k-points): 2.0 min on 4 vCPUs (Intel Xeon).", "Together these used 1.7 vCPU-hours."]}}